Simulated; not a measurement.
{"material": "IrGe on GaAs(001)", "family": "semiconductors under one contact", "design": {"semiconductor": "GaAs", "face": "(001)", "contact": "IrGe"}, "name": "IrGe on GaAs(001)", "semiconductor": "GaAs", "semiconductor_face": "(001)", "contact": "IrGe", "contact_structure": "MnP type", "contact_space_group": "Pnma", "spin": "none, so any magnetic order is left out", "terminating_element": null, "segregated_element": null, "method": "Periodic cells of alternating semiconductor and contact, each with two interfaces and its own orientation of the contact, which takes the strain. The learned potential PET-MAD chose each cell's endings and arrangement. Our DFT code then relaxed all but the semiconductor's middle in r²SCAN (PAW, 480 eV). A barrier joins r²SCAN's Fermi level to the bulk's HSE06 band edges through the electrostatic potential in that middle, with spin–orbit coupling in the valence edge. It and the interface energy are means of the cell's two interfaces. The interface energy is against the bulk semiconductor and the strained contact, whose strain energy is the learned potential's, at the chemical potentials given, which are in the middle of any range that is left free, and against the pure element for any added atoms. That with no reservoir has each cell at the potentials that favour it least, of those that the two crystals allow. A relaxation has settled once its forces are under 0.12 eV/Å and the next step promises under 0.03 eV, or once they are under 0.35 eV/Å and two steps have gained under 0.03 eV.", "check_against_measurements": {"summary": "The calculated electron barriers were compared with 84 published values, for cleanly laid metals and a few silicides on 16 semiconductors, and their difference between two semiconductors under one contact was 0.42 eV off (root mean square), or 0.38 eV without two partly finished cases. Diamond, SiC, GaN and ZnO were then set aside, as their barriers had been 0.6 to 1.2 eV off in separate checks of changing the contact, and on the other eleven it was 0.30 eV off, against 0.58 eV for predicting none, with barriers that were 0.16 eV too low on average, and nearly 0.4 eV on ZnS, ZnTe and CdTe. The difference between two contacts on one III–V crystal was worse than predicting none, and so was that between two nitrides or other such compounds on Si or Ge. On Ge, counting a later comparison, six of the seven contacts that were calculated under 0.35 eV measure 0.49 to 0.60. The ordered alloys, InAs, GaSb, AlSb, AlP, BP, BAs, BeTe, CdSe, the polar faces of CdS, compound contacts on any of these but Si and Ge, hole barriers, interface energies and the effect of changing the face are unchecked.", "properties": {"electron barrier": {"bar": "missed, with an error in a change of 0.42 eV, against a bar of 0.40 and 1.50 for predicting no change, once two partly finished cases are counted", "least_change_taken_as_resolved": "0.45 eV"}}, "failed": {"a barrier's change between two contacts on one III–V crystal": "an error in a change of 0.22 eV, against a bar of 0.40 and 0.17 for predicting no change", "a barrier's change between two nitrides or other such compounds on Si or Ge": "an error in a change of 0.36 eV, against a bar of 0.40 and 0.26 for predicting no change"}}, "notes": ["arsenic's chemical potential is against its layers as r²SCAN relaxed them, which lie much further apart than in grey arsenic", "every interface is clean and at 0 K; the search lets the outer 3 to 4 Å of each crystal mix, which for a reactive metal can take up most or all of the contact, as that may be only 11 Å thick", "the search is short and can miss the lowest arrangement, and the barriers have no image lowering or band bending", "the k-mesh is shifted to leave out the zone's centre, so states at a band's very edge aren't sampled; a negative barrier means that the Fermi level lies in the band, and its size is rough", "VASP supplied the band edges' small steps from the k-mesh to the true extrema, and the spin–orbit shift"], "electron_barrier_eV": 0.75, "hole_barrier_eV": 0.48, "hse06_band_gap_eV": 1.23, "interface_energy_J_per_m2": 1.1, "interface_energy_with_no_reservoir_J_per_m2": 1.28, "values_are": "means over the cells", "cells_without_a_result": 0, "barrier_standard_error_eV": 0.07, "barrier_standard_error_is": "from the 0.14 eV by which such a contact's cells usually scatter", "chemical_potentials_against_the_elements_eV": {"Ga": -0.45, "As": -0.45, "Ir": -0.33, "Ge": -0.33}, "cells": [{"contact_face": "(001)", "contact_strains_percent": [5.7, 1.8], "area_angstrom2": 64.3, "formula": "As35Ga36Ge32Ir33", "electron_barrier_eV": 0.76, "hole_barrier_eV": 0.46, "interface_energy_J_per_m2": 0.91, "k_mesh": [6, 2, 1], "largest_force_eV_per_angstrom": 0.109, "relaxation_settled": true, "thickest_mixed_layer_angstrom": 0.5, "contact_atoms": 65, "contact_atoms_over_3.6_angstrom_from_the_semiconductors": 43, "structure_from_the_learned_potential": {"lattice_angstrom": [[4.01, 4.01, 0.0], [-8.019, 8.019, 0.0], [-2.301, -1.308, 41.868]], "species": ["Ge", "Ge", "Ge", "Ge", "Ge", "Ge", "Ir", "Ir", "Ir", "Ir", "Ir", "Ir", "Ge", "Ge", "Ge", "Ga", "Ga", "Ga", "Ir", "Ga", "As", "As", "As", "As", "Ga", "Ga", "Ga", "Ga", "As", "As", "As", "As", "Ga", "Ga", "Ga", "Ga", "As", "As", "As", "As", "Ga", "Ga", "Ga", "Ga", "As", "As", "As", "As", "Ga", "Ga", "Ga", "Ga", "As", "As", "As", "As", "Ga", "Ga", "Ga", "Ga", "As", "As", "As", "As", "Ga", "Ga", "Ga", "Ga", "As", "As", "As", "As", "Ga", "Ga", "Ga", "Ga", "As", "As", "As", "As", "Ga", "Ga", "Ga", "Ga", "As", "As", "Ir", "Ir", "As", "Ge", "Ge", "Ge", "Ge", "Ge", "Ir", "Ir", "Ir", "Ir", "Ir", "Ir", "Ge", "Ge", "Ge", "Ge", "Ge", "Ge", "Ir", "Ir", "Ir", "Ir", "Ir", "Ir", "Ge", "Ge", "Ge", "Ge", "Ge", "Ge", "Ir", "Ir", "Ir", "Ir", "Ir", "Ir", "Ge", "Ge", "Ge", "Ge", "Ge", "Ge", "Ir", "Ir", "Ir", "Ir", "Ir", "Ir"], "cartesian_positions_angstrom": [[0.363, 3.471, -17.432], [-2.247, 6.22, -17.374], [-5.029, 8.797, -17.32], [0.171, 0.537, -16.324], [-2.522, 3.193, -16.239], [-5.271, 5.924, -16.201], [1.531, 4.646, -15.576], [-3.814, 10.078, -15.517], [-1.016, 7.352, -15.428], [-3.088, 5.363, -15.102], [-0.404, 2.575, -15.097], [-5.792, 8.067, -14.865], [-0.71, 5.082, -14.551], [-3.173, 7.913, -14.53], [2.03, 2.488, -14.364], [-3.207, 10.954, -13.236], [-1.337, 1.329, -13.203], [-0.06, 7.991, -13.135], [0.669, 4.018, -12.934], [-4.527, 7.834, -12.528], [0.13, 5.989, -11.535], [-4.1, 5.78, -11.366], [-0.005, 2.278, -11.349], [-3.989, 9.858, -11.252], [-1.955, 5.97, -10.071], [-2.016, 2.15, -9.926], [1.976, 2.034, -9.921], [-1.988, 9.893, -9.83], [2.016, 4.075, -8.554], [-6.019, 7.996, -8.539], [-2.006, 7.899, -8.489], [-2.001, 4.081, -8.483], [-0.004, 0.006, -7.105], [0.024, 4.029, -7.102], [-4.026, 7.992, -7.091], [-0.0, 8.013, -7.076], [0.006, 2.012, -5.684], [0.011, 6.012, -5.662], [-4.024, 6.005, -5.661], [-4.01, 10.019, -5.689], [-6.015, 6.015, -4.253], [2.005, 2.005, -4.253], [2.005, 6.015, -4.253], [-2.005, 6.015, -4.253], [-6.015, 8.019, -2.835], [2.005, 4.01, -2.835], [-2.005, 4.01, -2.835], [-2.005, 8.019, -2.835], [-4.01, 4.01, -1.418], [-4.01, 8.019, -1.418], [4.01, 4.01, -1.418], [0.0, 4.01, -1.418], [-4.01, 6.015, 0.0], [-4.01, 10.024, 0.0], [0.0, 2.005, 0.0], [0.0, 6.015, 0.0], [2.005, 6.015, 1.418], [-2.005, 6.015, 1.418], [-6.015, 6.015, 1.418], [2.005, 2.005, 1.418], [-2.005, 4.01, 2.835], [-2.005, 8.019, 2.835], [-6.015, 8.019, 2.835], [2.005, 4.01, 2.835], [4.01, 4.01, 4.253], [0.0, 4.01, 4.253], [0.0, 8.019, 4.253], [-4.01, 8.019, 4.253], [-0.037, 2.031, 5.691], [-0.014, 6.025, 5.688], [-3.958, 5.991, 5.699], [-4.013, 10.011, 5.623], [-2.016, 9.967, 7.008], [2.024, 2.054, 7.039], [-2.056, 2.086, 7.147], [-1.959, 5.971, 7.194], [-6.045, 7.98, 8.316], [1.994, 4.056, 8.488], [-1.993, 8.032, 8.57], [-1.951, 4.016, 8.727], [0.05, 0.439, 9.772], [-4.103, 7.914, 9.769], [-0.036, 7.98, 10.104], [0.18, 3.642, 10.16], [-4.896, 10.023, 11.002], [0.215, 5.873, 11.273], [0.712, 1.774, 11.757], [-5.067, 7.716, 11.996], [-4.694, 5.316, 12.254], [-3.436, 11.412, 12.547], [-1.656, 1.929, 12.491], [-0.848, 5.872, 13.517], [1.682, 3.093, 13.689], [-3.683, 8.572, 13.749], [-3.326, 6.086, 14.106], [-0.788, 3.385, 14.253], [-6.218, 8.69, 14.388], [-1.384, 8.153, 14.444], [1.31, 5.294, 14.692], [-4.158, 10.707, 14.803], [-2.85, 4.004, 15.416], [-5.483, 6.59, 15.483], [-0.253, 1.28, 15.581], [0.031, 4.183, 16.591], [-2.548, 6.887, 16.463], [-5.355, 9.45, 16.655], [-0.057, 6.76, 17.158], [-2.722, 9.38, 17.227], [2.581, 4.008, 17.315], [-2.092, 4.776, 17.735], [-4.666, 7.334, 17.76], [0.548, 2.062, 17.837], [-2.02, 2.156, 18.485], [-4.653, 4.79, 18.502], [-7.312, 7.457, 18.492], [-0.849, 5.968, 19.541], [-3.49, 8.616, 19.563], [1.833, 3.277, 19.623], [-0.777, 3.38, 20.275], [-3.428, 6.04, 20.292], [-6.08, 8.679, 20.269], [1.233, 5.393, 20.794], [-1.413, 8.041, 20.812], [-4.077, 10.693, 20.805], [-2.844, 3.964, 21.53], [-5.511, 6.603, 21.542], [-0.152, 1.288, 21.483], [0.029, 4.143, 22.576], [-2.669, 6.821, 22.599], [-5.327, 9.475, 22.576], [-0.079, 6.754, 23.348], [-2.714, 9.385, 23.369], [2.624, 4.042, 23.266], [-2.057, 4.735, 23.841], [-4.758, 7.424, 23.876], [0.601, 2.043, 23.819]]}, "structure_relaxed_in_r2scan": {"lattice_angstrom": [[4.01, 4.01, 0.0], [-8.019, 8.019, 0.0], [-2.343, -1.355, 41.821]], "species": ["Ge", "Ge", "Ge", "Ge", "Ge", "Ge", "Ir", "Ir", "Ir", "Ir", "Ir", "Ir", "Ge", "Ge", "Ge", "Ga", "Ga", "Ga", "Ir", "Ga", "As", "As", "As", "As", "Ga", "Ga", "Ga", "Ga", "As", "As", "As", "As", "Ga", "Ga", "Ga", "Ga", "As", "As", "As", "As", "Ga", "Ga", "Ga", "Ga", "As", "As", "As", "As", "Ga", "Ga", "Ga", "Ga", "As", "As", "As", "As", "Ga", "Ga", "Ga", "Ga", "As", "As", "As", "As", "Ga", "Ga", "Ga", "Ga", "As", "As", "As", "As", "Ga", "Ga", "Ga", "Ga", "As", "As", "As", "As", "Ga", "Ga", "Ga", "Ga", "As", "As", "Ir", "Ir", "As", "Ge", "Ge", "Ge", "Ge", "Ge", "Ir", "Ir", "Ir", "Ir", "Ir", "Ir", "Ge", "Ge", "Ge", "Ge", "Ge", "Ge", "Ir", "Ir", "Ir", "Ir", "Ir", "Ir", "Ge", "Ge", "Ge", "Ge", "Ge", "Ge", "Ir", "Ir", "Ir", "Ir", "Ir", "Ir", "Ge", "Ge", "Ge", "Ge", "Ge", "Ge", "Ir", "Ir", "Ir", "Ir", "Ir", "Ir"], "cartesian_positions_angstrom": [[0.408, 3.51, -17.418], [-2.235, 6.244, -17.364], [-5.003, 8.826, -17.296], [0.231, 0.584, -16.312], [-2.524, 3.242, -16.244], [-5.235, 6.003, -16.197], [1.534, 4.678, -15.545], [-3.785, 10.083, -15.527], [-1.018, 7.382, -15.397], [-3.095, 5.384, -15.07], [-0.42, 2.607, -15.094], [-5.796, 8.094, -14.828], [-0.696, 5.133, -14.519], [-3.174, 7.961, -14.498], [2.08, 2.512, -14.354], [-3.279, 11.029, -13.217], [-1.296, 1.259, -13.234], [-0.099, 8.002, -13.114], [0.649, 4.002, -12.89], [-4.664, 7.833, -12.502], [0.104, 6.004, -11.524], [-4.081, 5.788, -11.352], [-0.004, 2.229, -11.35], [-3.986, 9.827, -11.252], [-1.948, 5.963, -10.062], [-2.02, 2.114, -9.925], [1.996, 2.015, -9.918], [-1.987, 9.869, -9.83], [2.0, 4.055, -8.546], [-6.022, 7.978, -8.539], [-2.01, 7.886, -8.477], [-2.003, 4.064, -8.486], [-0.007, -0.01, -7.109], [0.015, 4.016, -7.096], [-4.03, 7.986, -7.088], [0.0, 8.006, -7.075], [0.003, 2.0, -5.684], [0.009, 6.006, -5.661], [-4.024, 6.0, -5.66], [-4.011, 10.012, -5.686], [-6.015, 6.015, -4.253], [2.005, 2.005, -4.253], [2.005, 6.015, -4.253], [-2.005, 6.015, -4.253], [-6.015, 8.019, -2.835], [2.005, 4.01, -2.835], [-2.005, 4.01, -2.835], [-2.005, 8.019, -2.835], [-4.01, 4.01, -1.418], [-4.01, 8.019, -1.418], [4.01, 4.01, -1.418], [0.0, 4.01, -1.418], [-4.01, 6.015, 0.0], [-4.01, 10.024, 0.0], [0.0, 2.005, 0.0], [0.0, 6.015, 0.0], [2.005, 6.015, 1.418], [-2.005, 6.015, 1.418], [-6.015, 6.015, 1.418], [2.005, 2.005, 1.418], [-2.005, 4.01, 2.835], [-2.005, 8.019, 2.835], [-6.015, 8.019, 2.835], [2.005, 4.01, 2.835], [4.01, 4.01, 4.253], [0.0, 4.01, 4.253], [0.0, 8.019, 4.253], [-4.01, 8.019, 4.253], [-0.042, 2.032, 5.688], [-0.022, 6.025, 5.682], [-3.965, 5.995, 5.7], [-4.015, 10.013, 5.627], [-2.021, 9.952, 7.017], [2.017, 2.065, 7.034], [-2.069, 2.087, 7.144], [-1.965, 5.979, 7.194], [-6.063, 7.986, 8.306], [1.982, 4.061, 8.486], [-2.006, 8.028, 8.583], [-1.955, 4.018, 8.718], [0.049, 0.424, 9.772], [-4.135, 7.913, 9.779], [-0.035, 7.986, 10.108], [0.163, 3.632, 10.158], [-4.906, 9.995, 11.047], [0.217, 5.878, 11.249], [0.689, 1.751, 11.766], [-5.064, 7.667, 12.021], [-4.704, 5.294, 12.247], [-3.45, 11.404, 12.522], [-1.653, 1.902, 12.482], [-0.847, 5.868, 13.492], [1.691, 3.101, 13.69], [-3.672, 8.573, 13.752], [-3.316, 6.076, 14.097], [-0.804, 3.386, 14.237], [-6.215, 8.689, 14.438], [-1.36, 8.124, 14.454], [1.278, 5.304, 14.687], [-4.145, 10.724, 14.795], [-2.841, 4.014, 15.429], [-5.482, 6.575, 15.474], [-0.302, 1.269, 15.542], [0.041, 4.223, 16.599], [-2.536, 6.854, 16.459], [-5.299, 9.469, 16.66], [-0.065, 6.774, 17.157], [-2.686, 9.36, 17.246], [2.602, 4.019, 17.344], [-2.079, 4.757, 17.759], [-4.644, 7.335, 17.739], [0.554, 2.08, 17.763], [-2.028, 2.162, 18.476], [-4.63, 4.794, 18.504], [-7.273, 7.456, 18.469], [-0.842, 5.966, 19.549], [-3.493, 8.604, 19.573], [1.814, 3.251, 19.623], [-0.745, 3.378, 20.254], [-3.418, 6.064, 20.272], [-6.075, 8.697, 20.254], [1.26, 5.393, 20.788], [-1.393, 8.054, 20.813], [-4.078, 10.696, 20.782], [-2.843, 3.957, 21.473], [-5.52, 6.597, 21.513], [-0.158, 1.274, 21.456], [0.036, 4.137, 22.561], [-2.679, 6.831, 22.575], [-5.334, 9.476, 22.571], [-0.053, 6.758, 23.332], [-2.728, 9.386, 23.332], [2.633, 4.049, 23.243], [-2.06, 4.752, 23.774], [-4.749, 7.408, 23.85], [0.604, 2.053, 23.804]]}}, {"contact_face": "(110)", "contact_strains_percent": [0.9, -4.2], "area_angstrom2": 80.4, "formula": "As43Ga45Ge34Ir35", "electron_barrier_eV": 0.73, "hole_barrier_eV": 0.49, "interface_energy_J_per_m2": 1.01, "rough_electron_barriers_at_the_semiconductors_upper_and_lower_faces_from_the_field_in_its_middle_eV": [0.9, 0.56], "k_mesh": [4, 4, 1], "largest_force_eV_per_angstrom": 0.086, "relaxation_settled": true, "thickest_mixed_layer_angstrom": 0.4, "contact_atoms": 69, "contact_atoms_over_3.6_angstrom_from_the_semiconductors": 38, "structure_from_the_learned_potential": {"lattice_angstrom": [[4.01, 8.019, 0.0], [-8.019, 4.01, 0.0], [-2.518, 1.39, 38.783]], "species": ["Ge", "Ge", "Ge", "Ge", "Ir", "Ir", "Ir", "Ir", "Ge", "Ge", "Ge", "Ge", "Ir", "Ir", "Ir", "Ge", "Ga", "Ge", "Ir", "Ga", "Ga", "Ga", "Ga", "As", "As", "As", "As", "As", "Ga", "Ga", "Ga", "Ga", "Ga", "As", "As", "As", "As", "As", "Ga", "Ga", "Ga", "Ga", "Ga", "As", "As", "As", "As", "As", "Ga", "Ga", "Ga", "Ga", "Ga", "As", "As", "As", "As", "As", "Ga", "Ga", "Ga", "Ga", "Ga", "As", "As", "As", "As", "As", "Ga", "Ga", "Ga", "Ga", "Ga", "As", "As", "As", "As", "As", "Ga", "Ga", "Ga", "Ga", "Ga", "As", "As", "As", "As", "As", "Ga", "Ga", "Ga", "Ga", "Ga", "As", "As", "As", "As", "As", "Ga", "Ga", "Ga", "Ga", "Ga", "As", "As", "As", "Ir", "Ir", "Ir", "Ge", "Ge", "Ge", "Ge", "Ir", "Ir", "Ir", "Ir", "Ge", "Ge", "Ge", "Ge", "Ir", "Ir", "Ir", "Ir", "Ge", "Ge", "Ge", "Ge", "Ir", "Ir", "Ir", "Ir", "Ge", "Ge", "Ge", "Ge", "Ir", "Ir", "Ir", "Ir", "Ge", "Ge", "Ge", "Ge", "Ir", "Ir", "Ir", "Ir", "Ge", "Ge", "Ge", "Ge", "Ir", "Ir", "Ir", "Ir"], "cartesian_positions_angstrom": [[-2.776, 5.735, -17.194], [3.175, 7.649, -17.101], [-1.081, 3.476, -16.862], [-3.059, 9.55, -16.808], [-1.498, 7.66, -16.299], [0.405, 1.551, -16.175], [-3.588, 3.713, -16.091], [2.567, 5.531, -15.946], [0.422, 9.258, -15.542], [-5.525, 7.108, -15.375], [0.342, 6.389, -15.273], [-5.812, 4.294, -15.259], [0.203, 4.026, -14.797], [-1.788, 9.916, -14.651], [2.174, 7.906, -14.55], [-2.113, 4.454, -14.315], [-2.776, 7.681, -14.2], [-4.095, 10.325, -13.903], [-4.083, 5.67, -13.813], [-0.489, 1.747, -13.803], [-4.688, 3.407, -13.01], [0.797, 8.114, -12.632], [0.3, 4.224, -12.431], [-4.066, 6.591, -11.528], [-4.119, 9.24, -11.459], [0.047, 2.037, -11.368], [0.019, 9.957, -11.251], [0.019, 6.236, -11.216], [-2.117, 9.848, -10.007], [-5.971, 6.049, -9.97], [-2.096, 6.152, -9.956], [-1.93, 2.074, -9.903], [2.052, 5.922, -9.881], [-6.02, 3.95, -8.658], [-2.023, 4.096, -8.55], [2.079, 8.014, -8.547], [1.986, 3.964, -8.435], [-2.026, 8.021, -8.411], [-4.041, 3.983, -7.152], [-7.974, 4.024, -7.121], [0.063, 8.014, -7.1], [-0.04, 4.03, -7.07], [-4.035, 8.009, -7.012], [-4.003, 2.004, -5.692], [-4.021, 5.97, -5.675], [-4.006, 10.046, -5.67], [-0.002, 2.004, -5.682], [0.004, 6.026, -5.667], [2.005, 6.015, -4.253], [-2.005, 2.005, -4.253], [-2.005, 6.015, -4.253], [-2.005, 10.024, -4.253], [-6.015, 6.015, -4.253], [2.005, 8.019, -2.835], [-2.005, 4.01, -2.835], [-2.005, 8.019, -2.835], [-6.015, 4.01, -2.835], [2.005, 4.01, -2.835], [-4.01, 8.019, -1.418], [4.01, 8.019, -1.418], [0.0, 4.01, -1.418], [0.0, 8.019, -1.418], [-4.01, 4.01, -1.418], [-4.01, 10.024, 0.0], [0.0, 2.005, 0.0], [0.0, 6.015, 0.0], [-4.01, 2.005, 0.0], [-4.01, 6.015, 0.0], [-2.005, 6.015, 1.418], [-2.005, 10.024, 1.418], [-6.015, 6.015, 1.418], [2.005, 6.015, 1.418], [-2.005, 2.005, 1.418], [-2.005, 8.019, 2.835], [-6.015, 4.01, 2.835], [2.005, 4.01, 2.835], [2.005, 8.019, 2.835], [-2.005, 4.01, 2.835], [0.0, 4.01, 4.253], [0.0, 8.019, 4.253], [-4.01, 4.01, 4.253], [-4.01, 8.019, 4.253], [0.0, 0.0, 4.253], [0.026, 5.993, 5.681], [-4.04, 2.006, 5.644], [-4.012, 6.016, 5.672], [-4.02, 10.042, 5.685], [0.028, 2.003, 5.678], [-2.026, 1.957, 7.015], [-1.993, 5.977, 7.073], [-2.016, 10.098, 7.103], [2.017, 6.008, 7.149], [-5.989, 6.029, 7.142], [-2.002, 8.037, 8.4], [-2.106, 3.914, 8.433], [1.857, 8.041, 8.52], [-5.959, 4.059, 8.609], [-5.907, 8.018, 8.637], [-0.068, 3.998, 9.739], [3.917, 8.042, 9.777], [-3.807, 7.738, 10.033], [-0.188, 8.256, 10.051], [-3.902, 4.042, 10.208], [-0.732, 5.92, 11.1], [-2.923, 9.888, 11.37], [0.134, 2.206, 11.484], [-3.069, 6.065, 11.722], [-0.47, 10.06, 11.877], [3.73, 7.85, 12.19], [-5.505, 6.295, 12.51], [1.14, 8.288, 12.529], [-3.327, 3.942, 12.895], [2.464, 5.878, 12.933], [-3.845, 8.207, 13.094], [-1.552, 2.178, 13.277], [0.124, 6.112, 13.377], [-5.75, 4.065, 13.544], [-1.888, 9.652, 13.973], [0.228, 3.793, 14.037], [-2.07, 6.914, 14.264], [0.145, 0.935, 14.524], [-4.028, 10.477, 14.835], [-1.962, 4.466, 14.884], [0.068, 8.52, 14.837], [-5.925, 6.517, 14.955], [-4.429, 4.55, 15.548], [1.497, 6.589, 15.565], [-4.692, 8.402, 15.877], [-2.703, 2.36, 15.899], [-3.173, 6.448, 16.44], [2.808, 8.417, 16.506], [-1.206, 10.433, 16.456], [0.794, 4.447, 16.498], [-1.211, 7.98, 16.978], [0.736, 2.008, 17.084], [-3.325, 11.209, 17.432], [-1.335, 5.202, 17.446], [-3.369, 8.747, 17.96], [-1.406, 2.739, 18.009], [-5.397, 4.779, 17.982], [0.613, 6.744, 18.057], [-3.904, 2.82, 18.549], [2.151, 4.811, 18.568], [-4.127, 6.655, 18.976], [1.863, 8.648, 18.98], [-2.643, 4.702, 19.509], [-4.63, 10.71, 19.518], [-0.595, 8.731, 19.552], [-6.643, 6.737, 19.556], [-0.664, 6.257, 20.146], [-6.688, 4.27, 20.08], [-2.742, 9.454, 20.397], [-0.768, 3.497, 20.56], [-2.778, 7.013, 21.098], [-0.806, 1.027, 21.024], [-4.894, 3.01, 21.128], [1.158, 5.005, 21.153]]}, "structure_relaxed_in_r2scan": {"lattice_angstrom": [[4.01, 8.019, 0.0], [-8.019, 4.01, 0.0], [-2.524, 1.417, 38.755]], "species": ["Ge", "Ge", "Ge", "Ge", "Ir", "Ir", "Ir", "Ir", "Ge", "Ge", "Ge", "Ge", "Ir", "Ir", "Ir", "Ge", "Ga", "Ge", "Ir", "Ga", "Ga", "Ga", "Ga", "As", "As", "As", "As", "As", "Ga", "Ga", "Ga", "Ga", "Ga", "As", "As", "As", "As", "As", "Ga", "Ga", "Ga", "Ga", "Ga", "As", "As", "As", "As", "As", "Ga", "Ga", "Ga", "Ga", "Ga", "As", "As", "As", "As", "As", "Ga", "Ga", "Ga", "Ga", "Ga", "As", "As", "As", "As", "As", "Ga", "Ga", "Ga", "Ga", "Ga", "As", "As", "As", "As", "As", "Ga", "Ga", "Ga", "Ga", "Ga", "As", "As", "As", "As", "As", "Ga", "Ga", "Ga", "Ga", "Ga", "As", "As", "As", "As", "As", "Ga", "Ga", "Ga", "Ga", "Ga", "As", "As", "As", "Ir", "Ir", "Ir", "Ge", "Ge", "Ge", "Ge", "Ir", "Ir", "Ir", "Ir", "Ge", "Ge", "Ge", "Ge", "Ir", "Ir", "Ir", "Ir", "Ge", "Ge", "Ge", "Ge", "Ir", "Ir", "Ir", "Ir", "Ge", "Ge", "Ge", "Ge", "Ir", "Ir", "Ir", "Ir", "Ge", "Ge", "Ge", "Ge", "Ir", "Ir", "Ir", "Ir", "Ge", "Ge", "Ge", "Ge", "Ir", "Ir", "Ir", "Ir"], "cartesian_positions_angstrom": [[-2.756, 5.726, -17.185], [3.185, 7.647, -17.091], [-1.081, 3.475, -16.856], [-3.082, 9.537, -16.821], [-1.483, 7.669, -16.278], [0.42, 1.572, -16.177], [-3.569, 3.716, -16.073], [2.57, 5.533, -15.942], [0.441, 9.265, -15.523], [-5.523, 7.115, -15.378], [0.347, 6.383, -15.268], [-5.798, 4.317, -15.238], [0.202, 4.03, -14.783], [-1.81, 9.938, -14.67], [2.148, 7.898, -14.507], [-2.13, 4.407, -14.264], [-2.75, 7.686, -14.179], [-4.11, 10.312, -13.899], [-4.087, 5.674, -13.818], [-0.447, 1.699, -13.804], [-4.668, 3.416, -13.02], [0.802, 8.086, -12.578], [0.318, 4.247, -12.423], [-4.057, 6.591, -11.505], [-4.131, 9.236, -11.447], [0.053, 2.064, -11.362], [-0.003, 9.964, -11.243], [0.018, 6.231, -11.173], [-2.129, 9.849, -10.0], [-5.966, 6.057, -9.964], [-2.11, 6.139, -9.953], [-1.934, 2.084, -9.909], [2.065, 5.918, -9.858], [-6.027, 3.955, -8.65], [-2.028, 4.091, -8.541], [2.074, 8.021, -8.548], [1.978, 3.962, -8.415], [-2.029, 8.017, -8.408], [-4.049, 3.979, -7.15], [-7.976, 4.033, -7.122], [0.056, 8.014, -7.107], [-0.048, 4.029, -7.065], [-4.033, 8.014, -7.014], [-4.003, 2.002, -5.689], [-4.022, 5.972, -5.676], [-4.007, 10.054, -5.669], [-0.005, 2.007, -5.675], [0.003, 6.029, -5.665], [2.005, 6.015, -4.253], [-2.005, 2.005, -4.253], [-2.005, 6.015, -4.253], [-2.005, 10.024, -4.253], [-6.015, 6.015, -4.253], [2.005, 8.019, -2.835], [-2.005, 4.01, -2.835], [-2.005, 8.019, -2.835], [-6.015, 4.01, -2.835], [2.005, 4.01, -2.835], [-4.01, 8.019, -1.418], [4.01, 8.019, -1.418], [0.0, 4.01, -1.418], [0.0, 8.019, -1.418], [-4.01, 4.01, -1.418], [-4.01, 10.024, 0.0], [0.0, 2.005, 0.0], [0.0, 6.015, 0.0], [-4.01, 2.005, 0.0], [-4.01, 6.015, 0.0], [-2.005, 6.015, 1.418], [-2.005, 10.024, 1.418], [-6.015, 6.015, 1.418], [2.005, 6.015, 1.418], [-2.005, 2.005, 1.418], [-2.005, 8.019, 2.835], [-6.015, 4.01, 2.835], [2.005, 4.01, 2.835], [2.005, 8.019, 2.835], [-2.005, 4.01, 2.835], [0.0, 4.01, 4.253], [0.0, 8.019, 4.253], [-4.01, 4.01, 4.253], [-4.01, 8.019, 4.253], [0.0, 0.0, 4.253], [0.024, 5.993, 5.676], [-4.041, 2.003, 5.643], [-4.014, 6.015, 5.669], [-4.023, 10.044, 5.681], [0.022, 2.0, 5.679], [-2.03, 1.949, 7.024], [-1.994, 5.963, 7.067], [-2.019, 10.088, 7.097], [2.014, 6.007, 7.142], [-5.993, 6.032, 7.14], [-1.994, 8.024, 8.39], [-2.111, 3.913, 8.434], [1.85, 8.027, 8.533], [-5.95, 4.053, 8.606], [-5.922, 8.024, 8.626], [-0.078, 3.998, 9.746], [3.929, 8.082, 9.779], [-3.821, 7.781, 10.018], [-0.193, 8.261, 10.05], [-3.914, 4.076, 10.202], [-0.73, 5.916, 11.127], [-2.954, 9.892, 11.356], [0.141, 2.21, 11.465], [-3.072, 6.08, 11.692], [-0.485, 10.067, 11.849], [3.745, 7.842, 12.21], [-5.478, 6.294, 12.506], [1.11, 8.298, 12.536], [-3.314, 3.957, 12.869], [2.496, 5.851, 12.91], [-3.833, 8.189, 13.132], [-1.569, 2.172, 13.255], [0.174, 6.123, 13.395], [-5.732, 4.059, 13.501], [-1.879, 9.661, 13.996], [0.214, 3.784, 14.012], [-2.033, 6.926, 14.318], [0.15, 0.944, 14.531], [-4.018, 10.487, 14.835], [-1.972, 4.47, 14.86], [0.062, 8.506, 14.866], [-5.942, 6.511, 14.943], [-4.444, 4.541, 15.524], [1.539, 6.593, 15.56], [-4.703, 8.398, 15.879], [-2.693, 2.371, 15.898], [-3.182, 6.428, 16.449], [2.825, 8.427, 16.505], [-1.196, 10.423, 16.458], [0.784, 4.466, 16.452], [-1.238, 7.977, 17.002], [0.757, 2.031, 17.086], [-3.32, 11.205, 17.427], [-1.333, 5.201, 17.444], [-3.394, 8.752, 17.948], [-1.396, 2.747, 17.99], [-5.397, 4.764, 17.974], [0.614, 6.757, 18.04], [-3.89, 2.823, 18.537], [2.127, 4.81, 18.551], [-4.133, 6.65, 18.951], [1.868, 8.666, 18.967], [-2.635, 4.712, 19.508], [-4.648, 10.716, 19.515], [-0.596, 8.75, 19.542], [-6.636, 6.73, 19.561], [-0.663, 6.274, 20.125], [-6.698, 4.269, 20.06], [-2.744, 9.473, 20.374], [-0.765, 3.496, 20.527], [-2.785, 7.038, 21.079], [-0.818, 1.035, 21.021], [-4.906, 3.023, 21.127], [1.153, 5.003, 21.146]]}}, {"contact_face": "(001)", "contact_strains_percent": [0.3, -3.4], "area_angstrom2": 96.5, "formula": "As42Ga49Ge38Ir41", "electron_barrier_eV": 0.75, "hole_barrier_eV": 0.47, "interface_energy_J_per_m2": 1.25, "k_mesh": [4, 4, 1], "largest_force_eV_per_angstrom": 0.112, "relaxation_settled": true, "thickest_mixed_layer_angstrom": 1.2, "contact_atoms": 79, "contact_atoms_over_3.6_angstrom_from_the_semiconductors": 43, "structure_from_the_learned_potential": {"lattice_angstrom": [[4.01, 8.019, 0.0], [-8.019, 8.019, 0.0], [3.021, -2.294, 34.151]], "species": ["Ge", "Ge", "Ge", "Ge", "Ge", "Ge", "Ge", "Ge", "Ge", "Ge", "Ir", "Ir", "Ir", "Ir", "Ir", "Ir", "Ir", "Ir", "Ir", "Ir", "Ge", "Ge", "Ge", "Ga", "Ga", "Ga", "Ga", "Ga", "Ir", "Ga", "Ga", "As", "As", "As", "As", "As", "As", "Ga", "Ga", "Ga", "Ga", "Ga", "Ga", "As", "As", "As", "As", "As", "As", "Ga", "Ga", "Ga", "Ga", "Ga", "Ga", "As", "As", "As", "As", "As", "As", "Ga", "Ga", "Ga", "Ga", "Ga", "Ga", "As", "As", "As", "As", "As", "As", "Ga", "Ga", "Ga", "Ga", "Ga", "Ga", "As", "As", "As", "As", "As", "As", "Ga", "Ga", "Ga", "Ga", "Ga", "Ga", "As", "As", "As", "As", "As", "As", "Ga", "Ga", "Ga", "Ga", "Ga", "Ga", "As", "As", "As", "As", "As", "As", "Ga", "Ga", "Ga", "Ga", "Ga", "Ga", "Ge", "Ge", "Ge", "Ge", "Ge", "Ir", "Ir", "Ir", "Ir", "Ir", "Ir", "Ir", "Ir", "Ir", "Ir", "Ge", "Ge", "Ge", "Ge", "Ge", "Ge", "Ge", "Ge", "Ge", "Ge", "Ir", "Ir", "Ir", "Ir", "Ir", "Ir", "Ir", "Ir", "Ir", "Ir", "Ge", "Ge", "Ge", "Ge", "Ge", "Ge", "Ge", "Ge", "Ge", "Ge", "Ir", "Ir", "Ir", "Ir", "Ir", "Ir", "Ir", "Ir", "Ir", "Ir"], "cartesian_positions_angstrom": [[-6.408, 6.89, -14.5], [2.383, 5.304, -14.396], [-3.22, 8.542, -14.309], [0.022, 10.145, -14.4], [-0.717, 3.595, -14.215], [3.147, 8.011, -13.546], [-5.816, 9.468, -13.407], [-3.279, 4.746, -13.369], [-2.719, 11.288, -13.373], [-0.009, 6.589, -13.306], [-1.597, 13.495, -12.708], [-5.11, 11.713, -12.614], [-2.518, 7.03, -12.5], [1.011, 8.822, -12.476], [-0.59, 11.077, -12.142], [-1.149, 4.789, -12.058], [-0.017, 2.235, -12.149], [-6.98, 7.755, -12.021], [2.094, 6.334, -11.976], [-3.701, 9.504, -11.86], [-1.207, 8.779, -11.581], [-3.73, 13.306, -11.478], [-4.58, 7.282, -11.297], [1.016, 4.231, -11.073], [-2.316, 2.841, -11.025], [2.879, 8.459, -10.729], [-5.899, 9.776, -10.486], [-2.037, 6.099, -10.08], [-2.086, 14.069, -9.96], [-2.586, 10.175, -9.78], [2.269, 6.019, -9.479], [-2.127, 3.99, -8.723], [-1.933, 8.056, -8.56], [-6.034, 7.995, -8.531], [-6.034, 11.81, -8.542], [-2.042, 12.175, -8.511], [2.147, 8.146, -8.379], [-0.082, 3.989, -7.216], [-4.003, 7.986, -7.131], [0.001, 12.004, -7.128], [-0.005, 8.035, -7.079], [-4.009, 12.008, -7.043], [-7.921, 8.059, -6.975], [-0.002, 2.068, -5.649], [-0.003, 5.983, -5.723], [0.002, 10.029, -5.669], [-4.004, 5.994, -5.695], [-4.006, 9.982, -5.672], [-4.013, 14.028, -5.647], [-6.015, 6.015, -4.253], [-6.015, 10.024, -4.253], [2.005, 6.015, -4.253], [-2.005, 2.005, -4.253], [-2.005, 6.015, -4.253], [-2.005, 10.024, -4.253], [-6.015, 8.019, -2.835], [2.005, 4.01, -2.835], [2.005, 8.019, -2.835], [-2.005, 4.01, -2.835], [-2.005, 8.019, -2.835], [-2.005, 12.029, -2.835], [-4.01, 4.01, -1.418], [-4.01, 8.019, -1.418], [-4.01, 12.029, -1.418], [0.0, 0.0, -1.418], [0.0, 4.01, -1.418], [0.0, 8.019, -1.418], [-4.01, 6.015, 0.0], [-4.01, 10.024, 0.0], [-4.01, 14.034, 0.0], [0.0, 2.005, 0.0], [0.0, 6.015, 0.0], [0.0, 10.024, 0.0], [-2.005, 2.005, 1.418], [-2.005, 6.015, 1.418], [-2.005, 10.024, 1.418], [-6.015, 6.015, 1.418], [-6.015, 10.024, 1.418], [2.005, 6.015, 1.418], [-2.005, 4.01, 2.835], [-2.005, 8.019, 2.835], [-2.005, 12.029, 2.835], [-6.015, 8.019, 2.835], [2.005, 4.01, 2.835], [2.005, 8.019, 2.835], [0.0, 0.0, 4.253], [0.0, 4.01, 4.253], [0.0, 8.019, 4.253], [-4.01, 4.01, 4.253], [-4.01, 8.019, 4.253], [-4.01, 12.029, 4.253], [-0.034, 1.984, 5.695], [-0.062, 6.036, 5.738], [0.082, 10.004, 5.651], [-3.978, 6.045, 5.658], [-4.02, 10.012, 5.652], [-3.979, 14.036, 5.672], [-1.939, 10.003, 6.953], [-5.945, 6.12, 7.071], [2.011, 6.003, 7.049], [-6.041, 9.991, 7.071], [2.005, 9.964, 7.21], [-2.096, 6.074, 7.235], [-2.026, 12.019, 8.268], [1.719, 3.97, 8.452], [-2.348, 3.979, 8.616], [-2.051, 8.233, 8.635], [2.241, 7.882, 8.613], [-5.82, 8.086, 8.613], [-4.114, 11.848, 9.38], [-0.412, 11.798, 10.05], [-3.961, 9.221, 9.985], [-7.736, 8.065, 10.055], [0.973, 6.49, 10.182], [-1.019, 5.094, 10.27], [-1.234, 8.279, 11.043], [1.173, 3.51, 11.128], [-3.868, 13.533, 11.163], [-4.606, 7.033, 11.483], [-2.168, 2.327, 11.518], [-4.534, 11.144, 11.832], [0.06, 1.511, 12.001], [-0.452, 10.337, 12.148], [-1.435, 12.857, 12.052], [-2.327, 6.284, 12.074], [1.05, 8.06, 12.122], [-3.281, 8.831, 12.421], [2.043, 5.487, 12.406], [-6.777, 7.157, 12.556], [-0.871, 4.038, 12.586], [-5.744, 9.424, 13.242], [-3.344, 4.42, 13.323], [-2.554, 11.074, 13.363], [-0.181, 6.317, 13.381], [3.009, 7.762, 13.468], [-5.118, 12.102, 14.236], [0.396, 9.061, 14.348], [-2.732, 7.294, 14.346], [-1.96, 13.781, 14.421], [-0.276, 2.464, 14.426], [-2.596, 3.162, 15.258], [-5.023, 8.003, 15.144], [0.584, 4.774, 15.206], [-1.933, 9.53, 15.174], [-4.301, 14.342, 15.28], [-3.848, 5.544, 15.67], [-6.188, 10.407, 15.677], [-0.625, 7.189, 15.681], [-3.092, 11.951, 15.684], [2.514, 8.745, 15.751], [-1.468, 4.925, 16.586], [-3.954, 9.71, 16.64], [1.657, 6.504, 16.622], [-0.734, 11.278, 16.498], [-7.124, 8.145, 16.525], [-2.138, 2.198, 17.632], [-4.571, 7.023, 17.501], [1.035, 3.843, 17.533], [-1.414, 8.642, 17.525], [-3.829, 13.399, 17.586], [0.251, 1.586, 18.468], [-2.222, 6.38, 18.41], [-4.737, 11.15, 18.507], [0.913, 7.97, 18.456], [-1.479, 12.768, 18.325], [-1.002, 3.969, 18.931], [-3.492, 8.746, 18.923], [2.139, 5.582, 18.966], [-0.295, 10.372, 18.852], [-6.64, 7.196, 18.847]]}, "structure_relaxed_in_r2scan": {"lattice_angstrom": [[4.01, 8.019, 0.0], [-8.019, 8.019, 0.0], [3.004, -2.405, 34.116]], "species": ["Ge", "Ge", "Ge", "Ge", "Ge", "Ge", "Ge", "Ge", "Ge", "Ge", "Ir", "Ir", "Ir", "Ir", "Ir", "Ir", "Ir", "Ir", "Ir", "Ir", "Ge", "Ge", "Ge", "Ga", "Ga", "Ga", "Ga", "Ga", "Ir", "Ga", "Ga", "As", "As", "As", "As", "As", "As", "Ga", "Ga", "Ga", "Ga", "Ga", "Ga", "As", "As", "As", "As", "As", "As", "Ga", "Ga", "Ga", "Ga", "Ga", "Ga", "As", "As", "As", "As", "As", "As", "Ga", "Ga", "Ga", "Ga", "Ga", "Ga", "As", "As", "As", "As", "As", "As", "Ga", "Ga", "Ga", "Ga", "Ga", "Ga", "As", "As", "As", "As", "As", "As", "Ga", "Ga", "Ga", "Ga", "Ga", "Ga", "As", "As", "As", "As", "As", "As", "Ga", "Ga", "Ga", "Ga", "Ga", "Ga", "As", "As", "As", "As", "As", "As", "Ga", "Ga", "Ga", "Ga", "Ga", "Ga", "Ge", "Ge", "Ge", "Ge", "Ge", "Ir", "Ir", "Ir", "Ir", "Ir", "Ir", "Ir", "Ir", "Ir", "Ir", "Ge", "Ge", "Ge", "Ge", "Ge", "Ge", "Ge", "Ge", "Ge", "Ge", "Ir", "Ir", "Ir", "Ir", "Ir", "Ir", "Ir", "Ir", "Ir", "Ir", "Ge", "Ge", "Ge", "Ge", "Ge", "Ge", "Ge", "Ge", "Ge", "Ge", "Ir", "Ir", "Ir", "Ir", "Ir", "Ir", "Ir", "Ir", "Ir", "Ir"], "cartesian_positions_angstrom": [[-6.362, 6.972, -14.498], [2.443, 5.327, -14.374], [-3.174, 8.577, -14.308], [0.065, 10.214, -14.386], [-0.702, 3.67, -14.237], [3.197, 8.069, -13.522], [-5.8, 9.527, -13.37], [-3.278, 4.828, -13.392], [-2.693, 11.295, -13.362], [0.045, 6.632, -13.264], [-1.608, 13.536, -12.717], [-5.062, 11.763, -12.582], [-2.422, 7.09, -12.5], [1.063, 8.879, -12.464], [-0.539, 11.166, -12.132], [-1.18, 4.811, -12.08], [-0.01, 2.269, -12.198], [-6.925, 7.831, -11.938], [2.158, 6.399, -11.964], [-3.706, 9.521, -11.868], [-1.158, 8.876, -11.552], [-3.692, 13.332, -11.411], [-4.49, 7.249, -11.284], [1.003, 4.291, -11.158], [-2.278, 2.863, -10.997], [2.893, 8.503, -10.707], [-5.798, 9.865, -10.369], [-2.119, 6.128, -10.083], [-2.02, 14.069, -9.935], [-2.616, 10.104, -9.729], [2.141, 6.01, -9.493], [-2.137, 4.007, -8.714], [-1.942, 8.034, -8.502], [-6.004, 7.999, -8.519], [-6.044, 11.809, -8.508], [-2.09, 12.143, -8.503], [2.132, 8.116, -8.36], [-0.105, 3.984, -7.202], [-4.001, 7.993, -7.101], [-0.036, 12.015, -7.152], [0.006, 8.046, -7.05], [-4.024, 12.013, -7.025], [-7.911, 8.036, -6.985], [-0.01, 2.054, -5.653], [-0.001, 5.985, -5.713], [0.001, 10.048, -5.665], [-4.012, 5.985, -5.688], [-4.005, 9.99, -5.653], [-4.012, 14.028, -5.635], [-6.015, 6.015, -4.253], [-6.015, 10.024, -4.253], [2.005, 6.015, -4.253], [-2.005, 2.005, -4.253], [-2.005, 6.015, -4.253], [-2.005, 10.024, -4.253], [-6.015, 8.019, -2.835], [2.005, 4.01, -2.835], [2.005, 8.019, -2.835], [-2.005, 4.01, -2.835], [-2.005, 8.019, -2.835], [-2.005, 12.029, -2.835], [-4.01, 4.01, -1.418], [-4.01, 8.019, -1.418], [-4.01, 12.029, -1.418], [0.0, 0.0, -1.418], [0.0, 4.01, -1.418], [0.0, 8.019, -1.418], [-4.01, 6.015, 0.0], [-4.01, 10.024, 0.0], [-4.01, 14.034, 0.0], [0.0, 2.005, 0.0], [0.0, 6.015, 0.0], [0.0, 10.024, 0.0], [-2.005, 2.005, 1.418], [-2.005, 6.015, 1.418], [-2.005, 10.024, 1.418], [-6.015, 6.015, 1.418], [-6.015, 10.024, 1.418], [2.005, 6.015, 1.418], [-2.005, 4.01, 2.835], [-2.005, 8.019, 2.835], [-2.005, 12.029, 2.835], [-6.015, 8.019, 2.835], [2.005, 4.01, 2.835], [2.005, 8.019, 2.835], [0.0, 0.0, 4.253], [0.0, 4.01, 4.253], [0.0, 8.019, 4.253], [-4.01, 4.01, 4.253], [-4.01, 8.019, 4.253], [-4.01, 12.029, 4.253], [-0.05, 1.989, 5.688], [-0.065, 6.042, 5.716], [0.072, 10.009, 5.653], [-3.982, 6.046, 5.645], [-4.022, 10.02, 5.651], [-3.973, 14.037, 5.668], [-1.948, 10.013, 6.97], [-5.939, 6.116, 7.074], [2.009, 6.027, 7.029], [-6.054, 9.998, 7.058], [1.995, 9.97, 7.216], [-2.096, 6.092, 7.211], [-2.025, 12.034, 8.3], [1.726, 4.0, 8.427], [-2.364, 4.008, 8.574], [-2.08, 8.225, 8.623], [2.234, 7.889, 8.614], [-5.832, 8.085, 8.585], [-4.126, 11.804, 9.398], [-0.384, 11.73, 10.077], [-4.009, 9.196, 10.01], [-7.728, 8.002, 10.064], [1.031, 6.435, 10.238], [-1.001, 5.017, 10.269], [-1.271, 8.323, 11.018], [1.193, 3.436, 11.118], [-3.883, 13.51, 11.238], [-4.498, 6.861, 11.386], [-2.105, 2.22, 11.531], [-4.525, 11.097, 11.824], [0.12, 1.437, 12.047], [-0.387, 10.293, 12.192], [-1.46, 12.774, 12.071], [-2.225, 6.272, 12.071], [0.994, 7.983, 12.169], [-3.309, 8.744, 12.411], [2.021, 5.428, 12.442], [-6.664, 7.141, 12.516], [-0.842, 3.994, 12.576], [-5.71, 9.417, 13.313], [-3.305, 4.402, 13.298], [-2.557, 11.0, 13.365], [-0.161, 6.242, 13.468], [3.044, 7.643, 13.4], [-5.093, 12.024, 14.272], [0.396, 9.004, 14.404], [-2.7, 7.268, 14.357], [-1.933, 13.755, 14.407], [-0.264, 2.427, 14.425], [-2.573, 3.116, 15.246], [-4.98, 7.941, 15.162], [0.612, 4.714, 15.239], [-1.923, 9.484, 15.19], [-4.287, 14.284, 15.261], [-3.818, 5.486, 15.621], [-6.2, 10.33, 15.708], [-0.621, 7.132, 15.735], [-3.033, 11.934, 15.683], [2.535, 8.688, 15.699], [-1.456, 4.86, 16.586], [-3.944, 9.69, 16.628], [1.682, 6.458, 16.611], [-0.703, 11.229, 16.486], [-7.1, 8.074, 16.494], [-2.1, 2.103, 17.606], [-4.551, 6.948, 17.479], [1.059, 3.802, 17.561], [-1.399, 8.625, 17.548], [-3.792, 13.35, 17.595], [0.272, 1.528, 18.417], [-2.193, 6.353, 18.393], [-4.695, 11.104, 18.51], [0.926, 7.899, 18.442], [-1.461, 12.704, 18.328], [-1.009, 3.912, 18.907], [-3.496, 8.676, 18.918], [2.189, 5.53, 18.978], [-0.226, 10.335, 18.854], [-6.601, 7.149, 18.829]]}}, {"contact_face": "(001)", "contact_strains_percent": [1.8, -4.9], "area_angstrom2": 96.5, "formula": "As48Ga52Ge40Ir39", "electron_barrier_eV": 0.73, "hole_barrier_eV": 0.49, "interface_energy_J_per_m2": 1.21, "k_mesh": [6, 2, 1], "largest_force_eV_per_angstrom": 0.051, "relaxation_settled": true, "thickest_mixed_layer_angstrom": 0.7, "contact_atoms": 79, "contact_atoms_over_3.6_angstrom_from_the_semiconductors": 44, "structure_from_the_learned_potential": {"lattice_angstrom": [[4.01, 4.01, 0.0], [-12.029, 12.029, 0.0], [2.732, 0.621, 36.789]], "species": ["Ge", "Ge", "Ge", "Ge", "Ge", "Ge", "Ge", "Ge", "Ge", "Ge", "Ir", "Ir", "Ir", "Ir", "Ir", "Ir", "Ir", "Ir", "Ir", "Ge", "Ge", "Ge", "Ge", "Ge", "Ga", "Ga", "Ga", "Ga", "As", "As", "As", "As", "As", "As", "Ga", "Ga", "Ga", "Ga", "Ga", "Ga", "As", "As", "As", "As", "As", "As", "Ga", "Ga", "Ga", "Ga", "Ga", "Ga", "As", "As", "As", "As", "As", "As", "Ga", "Ga", "Ga", "Ga", "Ga", "Ga", "As", "As", "As", "As", "As", "As", "Ga", "Ga", "Ga", "Ga", "Ga", "Ga", "As", "As", "As", "As", "As", "As", "Ga", "Ga", "Ga", "Ga", "Ga", "Ga", "As", "As", "As", "As", "As", "As", "Ga", "Ga", "Ga", "Ga", "Ga", "Ga", "As", "As", "As", "As", "As", "As", "Ga", "Ga", "Ga", "Ga", "Ga", "Ga", "As", "As", "As", "As", "As", "As", "Ga", "Ir", "Ga", "Ga", "Ga", "Ga", "Ga", "Ge", "Ge", "Ge", "Ge", "Ge", "Ir", "Ir", "Ir", "Ir", "Ir", "Ir", "Ir", "Ir", "Ir", "Ge", "Ge", "Ge", "Ge", "Ge", "Ge", "Ge", "Ge", "Ge", "Ge", "Ir", "Ir", "Ir", "Ir", "Ir", "Ir", "Ir", "Ir", "Ir", "Ir", "Ge", "Ge", "Ge", "Ge", "Ge", "Ge", "Ge", "Ge", "Ge", "Ge", "Ir", "Ir", "Ir", "Ir", "Ir", "Ir", "Ir", "Ir", "Ir", "Ir"], "cartesian_positions_angstrom": [[-7.781, 8.237, -17.11], [-5.493, 5.66, -16.899], [-10.347, 10.535, -16.827], [-0.795, 0.973, -16.772], [-3.26, 3.423, -16.609], [-6.483, 11.646, -15.926], [-4.372, 9.472, -15.993], [-9.091, 14.053, -15.806], [0.491, 4.7, -15.779], [-2.219, 6.75, -15.706], [-6.775, 9.235, -15.216], [0.38, 2.288, -15.067], [-8.856, 11.505, -15.035], [-1.796, 4.443, -14.808], [-4.644, 7.2, -14.954], [-2.345, 8.968, -14.637], [-6.969, 13.616, -14.531], [2.591, 3.981, -14.352], [-0.148, 6.792, -14.364], [-10.881, 12.266, -14.049], [-1.838, 2.252, -13.852], [-6.904, 7.195, -13.898], [-3.941, 5.147, -13.711], [-8.694, 9.422, -13.695], [0.545, 3.627, -12.805], [-8.026, 12.21, -12.721], [-3.799, 8.07, -12.747], [3.697, 3.915, -12.12], [-0.008, 5.863, -11.751], [-3.922, 10.218, -11.621], [-3.916, 6.05, -11.403], [-8.054, 10.126, -11.393], [0.02, 1.995, -11.033], [-8.122, 13.904, -10.989], [-1.878, 5.946, -10.084], [-5.93, 10.067, -10.066], [-5.997, 6.015, -10.069], [1.827, 6.082, -10.014], [-9.977, 10.031, -9.84], [1.934, 1.962, -9.568], [-1.973, 7.997, -8.652], [-5.963, 8.03, -8.633], [-2.042, 4.03, -8.539], [-5.976, 11.991, -8.51], [1.954, 4.104, -8.447], [-10.037, 11.947, -8.322], [-3.968, 8.008, -7.179], [-0.033, 8.065, -7.131], [-7.951, 7.988, -7.133], [-0.057, 4.03, -7.076], [-7.966, 11.991, -7.035], [3.947, 4.017, -7.008], [-8.0, 9.973, -5.666], [-8.026, 14.013, -5.648], [-4.014, 6.036, -5.691], [-3.99, 9.999, -5.707], [-0.007, 2.031, -5.647], [-0.016, 6.051, -5.683], [-6.015, 6.015, -4.253], [-6.015, 10.024, -4.253], [-2.005, 2.005, -4.253], [-2.005, 6.015, -4.253], [-10.024, 10.024, -4.253], [-10.024, 14.034, -4.253], [-6.015, 8.019, -2.835], [-6.015, 12.029, -2.835], [-2.005, 4.01, -2.835], [-2.005, 8.019, -2.835], [-10.024, 12.029, -2.835], [2.005, 4.01, -2.835], [-4.01, 4.01, -1.418], [-4.01, 8.019, -1.418], [0.0, 0.0, -1.418], [0.0, 4.01, -1.418], [-8.019, 8.019, -1.418], [-8.019, 12.029, -1.418], [-4.01, 6.015, 0.0], [-4.01, 10.024, 0.0], [0.0, 2.005, 0.0], [0.0, 6.015, 0.0], [-8.019, 10.024, 0.0], [-8.019, 14.034, 0.0], [-2.005, 2.005, 1.418], [-2.005, 6.015, 1.418], [-10.024, 10.024, 1.418], [2.005, 2.005, 1.418], [-6.015, 6.015, 1.418], [-6.015, 10.024, 1.418], [-2.005, 4.01, 2.835], [-2.005, 8.019, 2.835], [-10.024, 12.029, 2.835], [2.005, 4.01, 2.835], [-6.015, 8.019, 2.835], [-6.015, 12.029, 2.835], [0.0, 0.0, 4.253], [0.0, 4.01, 4.253], [-8.019, 8.019, 4.253], [-8.019, 12.029, 4.253], [-4.01, 4.01, 4.253], [-4.01, 8.019, 4.253], [-0.021, 2.002, 5.63], [-0.058, 6.009, 5.648], [-7.98, 10.006, 5.742], [-7.941, 14.034, 5.614], [-4.086, 6.026, 5.661], [-3.992, 10.034, 5.821], [-6.022, 9.955, 7.266], [2.059, 2.031, 6.896], [-2.057, 2.053, 7.018], [-2.102, 6.019, 7.025], [-10.009, 10.034, 7.114], [-5.954, 5.976, 7.284], [-9.948, 12.14, 8.331], [2.001, 3.984, 8.344], [-2.104, 4.017, 8.439], [-1.781, 7.834, 8.629], [-5.92, 8.0, 8.93], [-6.246, 12.239, 8.878], [0.063, 0.464, 9.517], [0.214, 7.226, 10.01], [-3.704, 7.904, 10.212], [-1.158, 5.287, 10.33], [-8.46, 12.493, 10.27], [-6.014, 10.277, 10.464], [1.257, 3.079, 10.425], [-5.648, 13.204, 11.195], [-6.941, 7.28, 11.35], [-2.05, 2.104, 11.386], [-8.005, 14.913, 11.515], [-0.914, 8.368, 11.719], [0.209, 1.417, 11.84], [-2.438, 4.417, 12.234], [-4.701, 6.72, 12.242], [-7.488, 9.464, 12.251], [-9.649, 11.468, 12.241], [-3.087, 9.081, 12.412], [-5.253, 11.269, 12.651], [-0.189, 6.218, 12.691], [1.979, 3.776, 12.693], [-5.384, 8.808, 13.49], [-0.387, 3.764, 13.459], [-2.625, 6.542, 13.469], [-7.647, 11.445, 13.633], [-9.962, 13.475, 13.618], [-0.665, 1.025, 14.318], [-5.728, 5.945, 14.442], [-10.49, 10.778, 14.445], [-8.097, 8.482, 14.542], [-3.115, 3.513, 14.549], [-6.501, 12.519, 15.408], [-8.829, 14.746, 15.399], [0.893, 5.016, 15.292], [-1.535, 7.552, 15.358], [-4.099, 10.024, 15.286], [-8.493, 10.485, 15.986], [-10.855, 12.772, 15.987], [-1.05, 2.962, 15.767], [-3.636, 5.62, 15.75], [-6.045, 7.982, 15.838], [-8.437, 12.861, 16.911], [1.238, 3.16, 16.898], [-1.155, 5.451, 16.619], [-3.568, 8.019, 16.686], [-6.041, 10.437, 16.762], [-5.669, 13.245, 17.718], [-8.089, 15.636, 17.812], [1.59, 5.922, 17.565], [-0.671, 8.339, 17.595], [-3.238, 10.719, 17.636], [-9.656, 11.636, 18.663], [-0.096, 2.079, 18.704], [-2.276, 4.31, 18.429], [-4.781, 6.747, 18.523], [-7.183, 9.165, 18.6], [-7.62, 13.61, 19.198], [1.905, 4.091, 19.164], [-0.345, 6.361, 19.055], [-2.664, 8.666, 18.977], [-5.218, 11.265, 19.048]]}, "structure_relaxed_in_r2scan": {"lattice_angstrom": [[4.01, 4.01, 0.0], [-12.029, 12.029, 0.0], [2.859, 0.541, 36.764]], "species": ["Ge", "Ge", "Ge", "Ge", "Ge", "Ge", "Ge", "Ge", "Ge", "Ge", "Ir", "Ir", "Ir", "Ir", "Ir", "Ir", "Ir", "Ir", "Ir", "Ge", "Ge", "Ge", "Ge", "Ge", "Ga", "Ga", "Ga", "Ga", "As", "As", "As", "As", "As", "As", "Ga", "Ga", "Ga", "Ga", "Ga", "Ga", "As", "As", "As", "As", "As", "As", "Ga", "Ga", "Ga", "Ga", "Ga", "Ga", "As", "As", "As", "As", "As", "As", "Ga", "Ga", "Ga", "Ga", "Ga", "Ga", "As", "As", "As", "As", "As", "As", "Ga", "Ga", "Ga", "Ga", "Ga", "Ga", "As", "As", "As", "As", "As", "As", "Ga", "Ga", "Ga", "Ga", "Ga", "Ga", "As", "As", "As", "As", "As", "As", "Ga", "Ga", "Ga", "Ga", "Ga", "Ga", "As", "As", "As", "As", "As", "As", "Ga", "Ga", "Ga", "Ga", "Ga", "Ga", "As", "As", "As", "As", "As", "As", "Ga", "Ir", "Ga", "Ga", "Ga", "Ga", "Ga", "Ge", "Ge", "Ge", "Ge", "Ge", "Ir", "Ir", "Ir", "Ir", "Ir", "Ir", "Ir", "Ir", "Ir", "Ge", "Ge", "Ge", "Ge", "Ge", "Ge", "Ge", "Ge", "Ge", "Ge", "Ir", "Ir", "Ir", "Ir", "Ir", "Ir", "Ir", "Ir", "Ir", "Ir", "Ge", "Ge", "Ge", "Ge", "Ge", "Ge", "Ge", "Ge", "Ge", "Ge", "Ir", "Ir", "Ir", "Ir", "Ir", "Ir", "Ir", "Ir", "Ir", "Ir"], "cartesian_positions_angstrom": [[-7.725, 8.587, -17.105], [-5.797, 5.804, -17.147], [-10.552, 10.634, -16.751], [-0.987, 1.024, -16.656], [-3.009, 3.85, -16.91], [-6.747, 11.757, -15.912], [-4.619, 9.541, -16.087], [-9.315, 14.219, -15.727], [0.373, 4.808, -15.862], [-2.636, 6.649, -15.892], [-6.911, 9.394, -15.023], [0.232, 2.468, -14.996], [-9.02, 11.58, -14.893], [-1.903, 4.49, -14.809], [-4.854, 7.339, -15.036], [-2.485, 9.028, -14.849], [-7.183, 13.742, -14.472], [2.46, 4.189, -14.269], [-0.395, 7.0, -15.028], [-11.091, 12.403, -14.132], [-2.419, 2.373, -13.731], [-7.076, 7.182, -13.962], [-4.112, 5.2, -13.934], [-8.93, 9.425, -13.65], [0.486, 3.551, -12.742], [-8.105, 12.238, -12.659], [-3.882, 8.106, -12.885], [3.392, 3.865, -12.054], [0.216, 5.758, -11.545], [-3.914, 10.207, -11.63], [-3.883, 6.026, -11.551], [-8.042, 10.122, -11.385], [0.125, 1.89, -10.998], [-8.077, 13.909, -10.912], [-1.848, 5.974, -10.145], [-5.91, 10.042, -10.075], [-5.937, 6.014, -10.14], [1.98, 5.955, -9.848], [-9.925, 10.027, -9.804], [1.99, 1.901, -9.497], [-1.957, 8.002, -8.682], [-5.93, 8.003, -8.653], [-1.994, 4.04, -8.561], [-5.939, 11.962, -8.511], [2.012, 4.018, -8.329], [-10.0, 11.9, -8.254], [-3.944, 7.998, -7.193], [-0.006, 8.051, -7.162], [-7.916, 7.962, -7.143], [-0.053, 4.024, -7.05], [-7.914, 11.957, -7.021], [3.996, 3.974, -6.938], [-7.99, 9.944, -5.663], [-8.013, 13.969, -5.619], [-4.007, 6.025, -5.706], [-3.982, 9.982, -5.708], [-0.002, 2.019, -5.631], [-0.011, 6.055, -5.683], [-6.015, 6.015, -4.253], [-6.015, 10.024, -4.253], [-2.005, 2.005, -4.253], [-2.005, 6.015, -4.253], [-10.024, 10.024, -4.253], [-10.024, 14.034, -4.253], [-6.015, 8.019, -2.835], [-6.015, 12.029, -2.835], [-2.005, 4.01, -2.835], [-2.005, 8.019, -2.835], [-10.024, 12.029, -2.835], [2.005, 4.01, -2.835], [-4.01, 4.01, -1.418], [-4.01, 8.019, -1.418], [0.0, 0.0, -1.418], [0.0, 4.01, -1.418], [-8.019, 8.019, -1.418], [-8.019, 12.029, -1.418], [-4.01, 6.015, 0.0], [-4.01, 10.024, 0.0], [0.0, 2.005, 0.0], [0.0, 6.015, 0.0], [-8.019, 10.024, 0.0], [-8.019, 14.034, 0.0], [-2.005, 2.005, 1.418], [-2.005, 6.015, 1.418], [-10.024, 10.024, 1.418], [2.005, 2.005, 1.418], [-6.015, 6.015, 1.418], [-6.015, 10.024, 1.418], [-2.005, 4.01, 2.835], [-2.005, 8.019, 2.835], [-10.024, 12.029, 2.835], [2.005, 4.01, 2.835], [-6.015, 8.019, 2.835], [-6.015, 12.029, 2.835], [0.0, 0.0, 4.253], [0.0, 4.01, 4.253], [-8.019, 8.019, 4.253], [-8.019, 12.029, 4.253], [-4.01, 4.01, 4.253], [-4.01, 8.019, 4.253], [-0.007, 2.012, 5.639], [-0.053, 6.015, 5.654], [-8.008, 9.992, 5.708], [-7.893, 14.032, 5.614], [-4.074, 6.007, 5.659], [-4.03, 10.002, 5.777], [-6.074, 9.965, 7.245], [2.103, 2.009, 6.878], [-2.05, 2.022, 7.031], [-2.089, 5.968, 7.056], [-9.978, 9.925, 7.179], [-6.0, 5.899, 7.208], [-9.861, 12.108, 8.302], [2.136, 3.98, 8.325], [-2.046, 3.984, 8.509], [-1.847, 7.832, 8.615], [-5.908, 7.878, 8.709], [-6.14, 12.01, 8.819], [0.176, 0.601, 9.49], [0.158, 7.271, 10.004], [-3.81, 7.856, 10.14], [-1.196, 5.299, 10.461], [-8.288, 12.372, 10.193], [-5.347, 10.233, 10.689], [1.098, 3.261, 10.36], [-5.632, 13.217, 11.225], [-6.691, 7.52, 11.124], [-2.121, 2.216, 11.416], [-8.03, 14.998, 11.428], [-0.972, 8.507, 11.652], [0.148, 1.569, 11.823], [-2.548, 4.551, 12.367], [-4.647, 6.803, 12.363], [-7.407, 9.598, 12.064], [-9.701, 11.532, 12.127], [-3.229, 9.356, 12.118], [-5.328, 11.442, 12.832], [-0.213, 6.255, 12.734], [1.982, 3.836, 12.616], [-5.404, 8.908, 13.488], [-0.42, 3.814, 13.469], [-2.473, 6.908, 13.407], [-7.687, 11.545, 13.554], [-9.966, 13.546, 13.517], [-0.698, 1.072, 14.284], [-6.06, 5.766, 14.392], [-10.511, 10.828, 14.311], [-8.042, 8.726, 14.492], [-3.089, 3.502, 14.621], [-6.53, 12.616, 15.376], [-8.791, 14.792, 15.3], [0.891, 5.046, 15.284], [-1.473, 7.464, 15.579], [-4.27, 10.315, 15.257], [-8.595, 10.654, 15.926], [-10.796, 12.814, 15.871], [-1.015, 2.93, 15.85], [-3.804, 5.775, 15.299], [-6.028, 8.034, 15.779], [-8.428, 12.952, 16.917], [1.264, 3.171, 16.852], [-1.498, 5.233, 16.55], [-3.666, 8.126, 16.475], [-6.213, 10.458, 16.748], [-5.69, 13.372, 17.677], [-7.966, 15.657, 17.684], [1.544, 5.83, 17.628], [-0.375, 8.845, 17.525], [-3.41, 10.805, 17.577], [-9.645, 11.7, 18.637], [-0.082, 2.023, 18.606], [-2.263, 4.175, 18.659], [-5.106, 6.998, 18.511], [-7.215, 9.168, 18.638], [-7.65, 13.664, 19.219], [2.108, 3.856, 19.112], [-0.596, 6.579, 18.606], [-2.698, 8.626, 18.66], [-5.427, 11.404, 19.034]]}}], "notes_on_the_results": {"notes": ["the search could add or remove atoms at the chemical potentials given, as if from a reservoir, and the interface energy includes what that gained; had the two crystals been their only source, with pure elements left over, the same cells would give 1.28 J/m², or less if those elements reacted in turn", "the calculated gap is 0.2 to 0.4 eV narrower than the measured one"]}, "run_times": ["structure search with the learned potential PET-MAD, 4 runs (136 to 179 atoms): 696 to 1,182 s each on 16 vCPUs (AMD EPYC).", "r²SCAN relaxation in our DFT code, 4 runs (136 to 179 atoms): 191 to 866 s each on 16 vCPUs (AMD EPYC, Intel Xeon).", "r²SCAN single point in our DFT code (136 atoms): 968 s on 16 vCPUs (AMD EPYC).", "r²SCAN single point in our DFT code, 3 runs (157 to 179 atoms): 184 to 421 s each on 60 vCPUs (AMD EPYC, Intel Xeon)."]}